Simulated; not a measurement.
{"formula": "In2Se2S", "space_group": "I4_1md", "property": "point defect", "of": {"defect": "interstitial H"}, "method": {"name": "HSE06 supercell at one k-point, with the atoms held where r²SCAN+rVV10 left them after a search in PBEsol, and corrected for its size", "program": "VASP 6.6.1, with our DFT code for the band gap and the permittivities, and pydefect 0.10.1 for the correction", "known_error": "This sort of defect wasn't checked systematically, but donors' levels deeper than 0.1 eV were 0.3 eV from measured ones on average, and anion vacancies' 0.5 eV."}, "notes": ["Charges from +1 to −1 were calculated, in a supercell of 50 atoms whose images lie 12.0 Å apart. There, at one mean-value k-point, away from Γ, VASP relaxed eleven defect structures with PBEsol, and then, with r²SCAN+rVV10, the best at each charge that the defect held. A relaxation stops, often at its first step in the second functional, once it is predicted to gain under 4 meV more in the first or 8 meV in the second, and that gain is counted. One that runs out of steps may have up to 50 meV left. The size correction (after Kumagai and Oba) uses a static permittivity of 7.1 to 8.3 by axis.", "Only its likeliest places were calculated, so a lower one may have been missed. Only the nearest neighbours are listed, so longer bonds may be left out.", "The remaining notes are on the crystal's structure and ground state.", "The gap in r²SCAN+rVV10 is typically 20 to 30% too narrow, by our tests."], "caution": "Some of these results are doubtful; see the notes after them.", "values": {"host_band_gap_eV": 2.35, "stable_charges": null, "transition_levels": [{"charges": "+1/-1", "above_valence_band_eV": null, "below_conduction_band_eV": null}]}, "structure": {"cell": {"a": 7.421, "c": 11.952}, "sites": [["In", "8b", 0, 0.2388, 0], ["Se", "8b", 0, 0.24, 0.2171], ["S", "4a", 0, 0, 0.6297]], "relaxed_in": "r²SCAN+rVV10", "starting_structure": "a calculated one from the Alexandria database"}, "ground_state": {"method": "r²SCAN+rVV10", "program": "our DFT code", "energy_above_hull_meV_per_atom": 86, "magnetic_order": "none"}, "notes_on_the_results": {"notes": ["VASP then ran HSE06 on four of the defect's structures and on the perfect cell, with the atoms held. Those are the states that were stable in r²SCAN or might become so, and the hybrid hasn't tested any other charge. The valence-band top is the perfect cell's highest level, moved by r²SCAN's step from its k-point to the true top, and the gap of 2.4 eV is HSE06's by our DFT code.", "As the Fermi level rises through the gap, the defect's charge seems to go from +1 to −1. (+1/−1) isn't settled: at a charge of 0, the study in r²SCAN, with self-interaction taken out, traps its electron, and the hybrid binds it less than that study does, and by under 0.6 eV if at all, on a structure from that study. Whatever that state's energy, the charges +1 and −1 cross 1.93 eV above the valence-band top and 0.42 eV below the conduction-band bottom, so the donor level is at least that deep. The charge of −1 may not be stable at all, since the state at a charge of 0 may lie lower.", "Counting from the valence-band top, the study from r²SCAN+rVV10's energies, in the same gap, has (+1/0) at 1.60 eV; (0/−1) unsettled at 1.91 eV. That study's energy at a charge of 0 isn't plain r²SCAN's, whose self-interaction tends to spread a carrier. The trapped electron's energy is taken from its orbital, as calculated in the same structure without that carrier. Not all of that study's levels are settled.", "At a charge of +1, it has 1 S at 1.36 Å, and one S atom has moved 0.8 Å towards it. At a charge of −1, it has 2 In at 1.88 to 2.08 Å, and one S atom has moved 1.0 Å away from it.", "With self-interaction taken out, the study in r²SCAN traps an electron 0.75 eV from the conduction-band bottom, at a charge of 0. Methods can differ by half an eV or more on such a carrier, even on one structure.", "These further numbers aren't settled. A state at a charge of 0 isn't counted, since a carrier is bound less than in r²SCAN with its self-interaction taken out. If it is counted, then by HSE06's own states, at +1, 0 and −1, the metastable (+1/0) lies 0.33 eV below the conduction-band bottom."]}, "run_times": {"this_property": ["Our DFT code, r²SCAN single point, 2 runs (10 atoms): 5 s (3×3×3 k-mesh) and 13 s (5×5×5 k-mesh) on 4 vCPUs (Intel Xeon).", "Our DFT code, r²SCAN single point with band energies, 4 runs (10 atoms): from 9 s (3×3×3 k-mesh, bands at 8 k-points) to 32 s (3×3×3 k-mesh, bands at 42 k-points) on 4 vCPUs (Intel Xeon), summing to 72 s.", "Our DFT code, HSE06 single point with band energies (10 atoms, 3×3×3 k-mesh, bands at 2 k-points): 61 s on 16 vCPUs (AMD EPYC).", "Our DFT code, r²SCAN DFPT Γ-point phonons, permittivity and Born charges with their ground state (10 atoms, 75 k-points, further k-points of its own for the field's response): 85 s on 4 vCPUs (AMD EPYC 9R45).", "pydefect, finite-size charge corrections, 19 runs: 2 to 4 s each on 4 vCPUs, summing to 45 s.", "Its runs, timed or not, include those on the perfect crystal, and the semilocal search for the defect's structures."]}}